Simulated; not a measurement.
{"formula": "Sr2MnTe3", "space_group": "Pnma", "property": "orbital make-up of the electronic states", "method": {"name": "r²SCAN+rVV10, with Löwdin's projections of the states", "program": "our DFT code", "known_error": "In our tests on 61 crystals, our DFT code and VASP agreed within 0.05 eV on a centre and 1 point on a share nine times in ten, but another choice of orbitals often changes a share by 10 to 60% of itself, and typically moves a centre by 0.1 eV, or by 0.3 for an early metal's d and 0.7 for a metal's p."}, "notes": ["Our DFT code projects the states on free atoms' orbitals, made orthogonal by Löwdin's method, and our own script averages over energy, so counts and shares are approximate.", "A shell's centre is the mean energy of the middle 80% of its filled states, over all its element's atoms, and its marks are the means around their 10% and 90% points. Its count includes its share of the bonds, so a formally empty shell has one too.", "Energies are from the valence-band top, and states are counted down to −12 eV, or −17 for Te 5s and Te 5p. A shell may have gaps between its marks, so its centre is a mean and needn't be a level. Weight in a distant band can pull a mark far out, and the centre too.", "The shares of the highest filled and the lowest empty state are means over any states that are degenerate with them. Those within 0.3 eV can differ, since a flatter band nearby can outweigh that state.", "The rest of the states lies in shells that aren't named, such as most elements' outer s, or in no orbital, as between the atoms. Most metals' empty p shells aren't projected on, so their neighbours' counts and shares take in part of that weight.", "The empty d shell of Sr is projected on for the shares, and not for the counts.", "The d shell of Sr is wide enough to take in part of the neighbours' states, so its weight in the filled states can be too high.", "These states are calculated without spin–orbit coupling, which would split Te 5p.", "The remaining notes are on the crystal's structure and ground state.", "Without a U, the gap in r²SCAN+rVV10 of a compound with moments on an open d shell can be several times too narrow.", "With spin–orbit coupling a gap in r²SCAN+rVV10 is usually too narrow, so it needn't be nearer the real one than the gap without.", "r²SCAN+rVV10 can choose the wrong magnetic order, or give one to a crystal that really has none."], "caution": "The crystal's structure or ground state is in some doubt; see the notes after the results.", "values": {"filled_shells": {"Mn 3d": {"electrons_per_atom": 5.4, "centre_eV": -2.95, "lower_mark_eV": -3.7, "upper_mark_eV": -1.0}, "Te 5s": {"electrons_per_atom": 1.8, "centre_eV": -10.4, "lower_mark_eV": -10.8, "upper_mark_eV": -9.4}, "Te 5p": {"electrons_per_atom": 5.2, "centre_eV": -1.91, "lower_mark_eV": -3.6, "upper_mark_eV": -0.6}}, "shares_within_0.3_eV_of_the_valence_band_top_percent": {"Te 5p": 76, "Mn 3d": 13, "Sr 4d": 7, "Te 5s": 1, "the rest": 3}, "shares_within_0.3_eV_of_the_conduction_band_bottom_percent": {"Mn 3d": 48, "Sr 4d": 31, "Te 5p": 4, "the rest": 16}, "shares_of_the_highest_filled_state_percent": {"Te 5p": 80, "Mn 3d": 13, "Sr 4d": 5, "the rest": 2}, "shares_of_the_lowest_empty_state_percent": {"Sr 4d": 54, "Mn 3d": 28, "Te 5p": 3, "the rest": 15}}, "structure": {"cell": {"a": 9.435, "b": 4.551, "c": 18.402}, "sites": [["Sr", "4c", 0.0753, 0.25, 0.2139], ["Sr", "4c", 0.2464, 0.25, 0.9619], ["Mn", "4c", 0.128, 0.25, 0.6361], ["Te", "4c", 0.0115, 0.25, 0.4019], ["Te", "4c", 0.191, 0.25, 0.7788], ["Te", "4c", 0.3839, 0.25, 0.5719]], "relaxed_in": "r²SCAN+rVV10", "starting_structure": "a calculated one from the Alexandria database"}, "ground_state": {"method": "r²SCAN+rVV10", "program": "our DFT code", "energy_above_hull_meV_per_atom": 41, "magnetic_order": "antiferromagnetic"}, "notes_on_the_results": {"notes": ["The remaining notes are on the crystal's structure and ground state.", "The ground state's band edges weren't searched for again with spin–orbit coupling, so its gap with that may be too wide."]}, "run_times": {"this_property": ["Our DFT code, r²SCAN+rVV10 single point with density of states, 2 runs (48 atoms, 3×3×3 k-mesh, 108-point k-mesh for the density of states, spin-polarised): 15 to 16 min each on 16 vCPUs (AMD EPYC).", "Of these, the runs added for the analysis of the shells (methods run: r²SCAN+rVV10) used 4.1 vCPU-hours.", "Of these, the runs added for the analysis of the band edges (methods run: r²SCAN+rVV10) used 4.0 vCPU-hours.", "A calculation may also rest on runs that weren't added for it."]}}